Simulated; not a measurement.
{"formula": "Ba2TeSe5", "space_group": "Cm", "property": "piezoelectric response", "method": {"name": "r²SCAN+rVV10, from the Berry phases and stresses of strained cells, the Born charges and the vibrations at Γ, at 0 K, with the response to a field in r²SCAN", "program": "dft", "known_error": "In our tests of r²SCAN on three crystals like wurtzite, d₃₃ was 2 to 20% from the measured one, and a soft crystal's coefficients, or those whose electrons' and atoms' parts largely cancel, can be much further off."}, "notes": ["The coefficients are the independent ones of one domain, in Voigt's notation, with x along a and y in the plane of a and b. e is for a held strain, and d for a free crystal. Both change sign in the inverted crystal.", "The values leave out spin–orbit coupling.", "The remaining notes are on the crystal's structure and ground state.", "Without spin–orbit coupling, a narrow gap in r²SCAN+rVV10 of a compound of Sb, Te, Hg or Tl can be too wide as well as too narrow."], "caution": "Some of these results are doubtful; see the notes after them.", "structure": {"cell": {"a": 11.495, "b": 7.514, "c": 7.654, "beta": 131.79}, "sites": [["Ba", "2a", 0, 0, 0], ["Ba", "2a", 0.5001, 0, 0.4848], ["Te", "2a", 0.1786, 0, 0.7179], ["Se", "2a", 0.6748, 0, 0.2388], ["Se", "4b", 0.2477, 0.257, 0.9993], ["Se", "4b", 0.2557, 0.2514, 0.5007]], "relaxed_in": "r²SCAN+rVV10", "starting_structure": "a calculated one from the Alexandria database"}, "values": {"largest_longitudinal_e_C_per_m2": 0.14, "largest_longitudinal_d_pC_per_N": 3.2, "largest_shear_d_pC_per_N": 6.6, "size_of_hydrostatic_d_pC_per_N": 0.9, "largest_longitudinal_g_mV_m_per_N": 17.9, "largest_thickness_coupling_k2_percent": 0.2, "largest_shear_thickness_coupling_k2_percent": 0.4, "largest_clamped_film_e31f_C_per_m2": 0.19, "largest_harvesting_figure_GPa": 0.19, "e_C_per_m2": {"e11": -0.04, "e12": -0.02, "e13": 0.03, "e15": 0.09, "e24": -0.17, "e26": 0.07, "e31": 0.11, "e32": 0.04, "e33": -0.03, "e35": -0.03}, "d_pC_per_N": {"d11": -1.5, "d12": 0.2, "d13": 1.5, "d15": 3.7, "d24": -6.5, "d26": -0.1, "d31": 2.9, "d32": 0.0, "d33": -2.1, "d35": -1.3}, "elastic_constants_GPa": {"C11": 51.6, "C12": 22.8, "C13": 22.4, "C22": 74.0, "C23": 21.2, "C33": 48.4, "C44": 26.1, "C55": 25.5, "C66": 22.9, "C15": -1.6, "C25": -10.5, "C35": -3.0, "C46": -11.1}}, "ground_state": {"method": "r²SCAN+rVV10", "program": "dft", "energy_above_hull_meV_per_atom": 30, "magnetic_order": "none"}, "notes_on_the_results": {"notes": ["The longitudinal e is largest in size along (x, y, z) = (−0.86, 0.00, 0.51), at +0.14 C/m². Of that, +0.14 comes from the electrons with the atoms held, and 0.00 from the atoms' shifts.", "A plate's most nearly longitudinal thickness vibration has a coupling k² of up to 0.2%, with the plate's normal along (x, y, z) = (−0.92, 0.00, 0.39). Along it, the static permittivity with the cell held is 20.4, and the stiffness against stretching is 60 GPa. A shear thickness vibration's k² is up to 0.4%, with the normal along b. Its motion is along (x, y, z) = (−0.65, 0.00, 0.76), with an e of 0.17 C/m² in size and a stiffness at zero field of 35.7 GPa. The static permittivity along that normal is 24.6.", "In a film that its substrate holds in the plane, the transverse coefficient e₃₁,f, which is the charge on its faces for a stretch in the plane, is up to 0.19 C/m² in size, with the film's normal along (x, y, z) = (−0.31, 0.76, 0.58). With that normal, e₃₁,f is +0.19 C/m² for a stretch along (x, y, z) = (0.58, 0.63, −0.51), against +0.03 for one across that. Of the +0.19, +0.17 comes from the electrons with the atoms held, and +0.02 from the atoms' shifts. The harvesting figure e₃₁,f²/ε is up to 0.19 GPa, with the normal along (x, y, z) = (−0.23, 0.73, 0.65), where the film's relative permittivity is 22.7.", "In size, the largest longitudinal d is 3.2 pC/N, along (x, y, z) = (−0.90, 0.00, 0.43). The largest voltage coefficient g of a plate with electrodes on its faces, which is d over the free crystal's permittivity, both along its normal, is 17.9 mV m/N, along (x, y, z) = (−0.93, 0.00, 0.36). The largest shear coefficient of any cut is 6.6 pC/N in size, with the field along (x, y, z) = (−0.54, 0.00, 0.84), and the shear in a plane that contains the field. The hydrostatic coefficient, which is the polarisation that an equal pressure on all sides gives, is 0.9 pC/N in size.", "A run warned that its k-mesh is coarse for the Berry phase, since the states at two neighbouring points overlap by only 0.69. So e and the figures that follow from it may be off, by an amount that we haven't tested."]}, "run_times": {"this_property": ["r²SCAN+rVV10 finite-difference Γ-point phonons with their ground state (8 atoms, 180 k-points): 3.5 min on 16 vCPUs (AMD EPYC).", "r²SCAN DFPT permittivity and Born charges with their ground state (8 atoms, 180 k-points, 441-point k-mesh for the density and further k-points of its own for the field's response): 3.3 min on 16 vCPUs (AMD EPYC).", "r²SCAN+rVV10 single point with Berry-phase polarisation, 9 runs (8 atoms, 7×7×7 k-mesh): 12 to 78 s each on 16 vCPUs, summing to 4.8 min.", "Together these used 3.1 vCPU-hours."]}}